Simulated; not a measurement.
{"material": "amorphous Zr₄₈Si₂₆Hf₁₇La₉ oxide", "family": "amorphous high-κ oxides", "design": {"base": "Zr", "second": "La", "second_percent": 9, "third": "Hf", "third_percent": 17, "fourth": "Si", "fourth_percent": 26, "nitrogen": 0}, "nominal_atomic_percent": {"Hf": 5.75, "La": 3.05, "O": 66.16, "Si": 8.8, "Zr": 16.24}, "method": "One cell of this glass, which learned potentials quenched from the melt and DFT then relaxed. One cell's values scatter about the glass's. Springs kept the hot anions from pairing. So fast a quench leaves more disorder than a real glass has, and the composition may really crystallise or unmix. VASP then calculated the cells in r²SCAN+rVV10 at one k-point, without spin. A learned potential proposes how the ions follow a strain or a field, and directions in which it slides are pinned. That can leave one cell's modulus a fifth too high. The moduli are Voigt's averages, an upper bound. Neighbours are counted within 1.32 times the cation's usual distance to its three nearest anions, and their means are over the cations. The mean bond length averages each kind of bond's median. The formation energy is from the elements' crystals and molecules, with no correction. The electrons' responses are plain r²SCAN's. The spectrum is of independent electrons on a finer mesh, with the empty bands raised by HSE06's shift. Tauc's line is fitted where α is 30,000 to 200,000 per cm, and no gap is given where it ends well below the cells' lowest transitions. The index is at 633 nm, from ε∞ in a finite field, with that spectrum's dispersion.", "check_against_measurements": {"summary": "Against measurements on dense films and bulk glasses of oxides and oxynitrides, this method's mean error, and its root-mean-square error in a change, were: density 1% low and 5% (45 cases); Young's modulus 18% low and 21% (29 cases); index 1% high and 3% (34 cases); dielectric constant κ 3% low and 37% (76 cases); Tauc gap 13% low and 23% (31 cases, and 1 with no value). Over amorphous materials of all sorts, they were 1% high and 2% for 50 bond lengths, and 1% high and 13% for 53 coordination numbers. No formation energy or thermal conductivity was compared.", "properties": {"density": {"bar": "met", "least_change_taken_as_resolved": "12%"}, "Young's modulus": {"bar": "missed, with an error in a change of 21% (23% among films), against a bar of 11% and 64% for predicting no change", "least_change_taken_as_resolved": "26%"}, "refractive index": {"bar": "missed, with an error in a change of 4.1% among films, against a bar of 3.5% and 19% for predicting no change", "least_change_taken_as_resolved": "7%"}, "dielectric constant κ": {"bar": "missed, with an error in a change of 37% (45% among films), against a bar of 15% and 90% for predicting no change", "least_change_taken_as_resolved": "57%"}, "Tauc gap": {"bar": "missed, with an error in a change of 23%, against a bar of 9% and 39% for predicting no change", "least_change_taken_as_resolved": "26%"}, "mean bond length": {"bar": "missed, with an error in a change of 2.7% among films, against a bar of 2% and 22% for predicting no change", "least_change_taken_as_resolved": "4%"}, "mean coordination number": {"bar": "missed, with an error in a change of 13% (15% among films), against a bar of 10% and 69% for predicting no change", "least_change_taken_as_resolved": "17%"}}}, "known_limit": "In the comparison with measurements, five of nine films with much La or Zr had a calculated κ of 1.6 to 1.8 times the measured one, though two of LaLuO₃ had a third too little. So a rise in κ that comes from adding either may not be real.", "atoms_in_the_cell": {"Hf": 5, "La": 4, "O": 66, "Si": 9, "Zr": 16}, "density_g_per_cm3": 5.297, "youngs_modulus_gpa": 117.167, "mean_coordination": 5.824, "mean_bond_length_angstrom": 2.09, "formation_energy_ev_per_atom": -3.496, "static_dielectric_constant": 16.239, "refractive_index": 1.97, "tauc_gap_ev": 5.429, "bulk_modulus_gpa": 90.656, "shear_modulus_gpa": 45.605, "electronic_dielectric_constant": 3.773, "hse06_gap_between_levels_at_gamma_ev": 5.262, "failures": [], "structure_from_the_learned_potential": {"cubic_cell_side_angstrom": 11.016, "positions_angstrom": {"Hf": [[4.208, 2.497, 1.534], [6.088, 5.03, 0.789], [9.8, 0.154, 10.345], [6.202, 7.902, 10.101], [7.816, 6.903, 2.866]], "La": [[9.553, 7.491, 10.875], [0.645, 2.878, 1.237], [10.542, 4.668, 4.408], [8.172, 7.266, 6.909]], "O": [[8.419, 10.159, 0.607], [6.874, 8.684, 3.237], [8.976, 8.017, 4.459], [4.321, 9.377, 3.064], [3.988, 4.357, 0.536], [8.033, 1.719, 1.111], [7.835, 0.688, 6.124], [3.233, 7.177, 2.995], [8.001, 7.771, 9.159], [4.961, 0.808, 10.411], [3.989, 0.973, 2.949], [9.777, 7.274, 2.265], [9.994, 3.062, 2.886], [2.458, 7.288, 10.992], [8.269, 0.367, 3.155], [7.775, 1.098, 9.79], [8.026, 4.325, 1.071], [1.351, 4.566, 9.999], [0.172, 6.833, 9.187], [6.904, 2.748, 4.462], [2.993, 3.243, 2.868], [1.076, 1.175, 6.16], [9.771, 4.969, 10.3], [4.763, 10.586, 6.953], [10.618, 4.638, 7.836], [1.798, 9.572, 2.277], [5.696, 3.394, 6.419], [2.751, 1.602, 0.353], [8.604, 5.062, 6.208], [5.909, 3.341, 2.041], [6.082, 0.052, 1.803], [8.151, 3.659, 8.358], [2.816, 0.905, 8.784], [2.789, 6.919, 8.457], [1.648, 3.687, 4.947], [1.871, 9.4, 7.644], [5.875, 1.733, 8.151], [4.624, 5.42, 4.827], [5.91, 10.972, 4.472], [6.919, 9.152, 6.428], [0.117, 0.32, 0.9], [3.788, 1.575, 5.755], [2.338, 6.361, 5.546], [5.221, 8.062, 8.153], [0.538, 7.7, 4.259], [10.41, 9.76, 2.922], [4.196, 8.088, 5.581], [10.189, 2.194, 10.492], [3.927, 4.645, 8.299], [2.401, 10.341, 4.983], [6.147, 5.728, 7.167], [6.338, 10.123, 8.942], [5.087, 8.736, 0.461], [7.367, 6.949, 0.679], [9.788, 10.149, 5.553], [5.838, 6.154, 2.498], [6.855, 6.773, 4.862], [6.356, 3.612, 10.241], [5.297, 6.132, 10.164], [1.007, 1.024, 3.085], [1.024, 5.083, 2.72], [10.877, 9.33, 10.135], [2.813, 9.991, 10.569], [8.138, 4.968, 3.606], [9.74, 2.813, 6.212], [10.111, 0.284, 8.399]], "Si": [[5.099, 10.817, 3.091], [0.018, 5.201, 9.311], [0.595, 10.679, 2.292], [7.712, 0.185, 1.638], [6.263, 0.719, 9.36], [3.296, 0.539, 10.252], [5.745, 9.463, 7.514], [10.279, 8.261, 3.502], [9.259, 3.957, 7.22]], "Zr": [[2.301, 1.813, 4.46], [5.917, 1.429, 5.997], [8.419, 3.166, 10.446], [2.672, 5.141, 3.839], [10.068, 0.782, 6.556], [3.96, 6.444, 6.868], [7.95, 10.108, 4.741], [5.212, 7.561, 3.876], [3.169, 5.524, 10.01], [6.554, 4.738, 5.149], [1.556, 8.49, 9.323], [2.681, 0.1, 6.943], [5.832, 4.006, 8.309], [2.378, 8.481, 4.508], [3.295, 8.635, 1.214], [7.974, 2.979, 2.765]]}}, "structure_relaxed_by_dft": {"cubic_cell_side_angstrom": 10.975, "positions_angstrom": {"Hf": [[4.225, 2.474, 1.518], [6.072, 5.007, 0.792], [9.754, 0.153, 10.294], [6.185, 7.879, 10.073], [7.789, 6.869, 2.857]], "La": [[9.53, 7.45, 10.845], [0.669, 2.884, 1.213], [10.511, 4.681, 4.363], [8.187, 7.272, 6.892]], "O": [[8.377, 10.102, 0.603], [6.852, 8.67, 3.211], [8.935, 7.971, 4.446], [4.29, 9.337, 3.061], [3.978, 4.332, 0.549], [8.018, 1.715, 1.09], [7.812, 0.67, 6.106], [3.222, 7.145, 2.982], [7.981, 7.75, 9.127], [4.931, 0.811, 10.39], [3.95, 0.964, 2.94], [9.763, 7.214, 2.272], [9.968, 3.061, 2.861], [2.417, 7.245, 10.963], [8.229, 0.406, 3.146], [7.753, 1.078, 9.746], [8.001, 4.324, 1.075], [1.351, 4.532, 9.978], [0.161, 6.796, 9.117], [6.881, 2.728, 4.48], [3.007, 3.237, 2.856], [1.066, 1.191, 6.126], [9.732, 4.947, 10.26], [4.723, 10.545, 6.94], [10.613, 4.563, 7.807], [1.775, 9.528, 2.284], [5.626, 3.401, 6.401], [2.724, 1.591, 0.375], [8.611, 5.076, 6.183], [5.91, 3.314, 2.056], [6.046, 0.076, 1.797], [8.122, 3.638, 8.311], [2.78, 0.935, 8.761], [2.773, 6.893, 8.438], [1.627, 3.695, 4.907], [1.857, 9.365, 7.584], [5.851, 1.729, 8.127], [4.611, 5.409, 4.81], [5.88, 10.926, 4.463], [6.888, 9.116, 6.411], [0.107, 0.305, 0.881], [3.778, 1.588, 5.731], [2.34, 6.352, 5.534], [5.183, 8.013, 8.13], [0.539, 7.665, 4.27], [10.337, 9.717, 2.9], [4.195, 8.077, 5.568], [10.162, 2.188, 10.426], [3.914, 4.633, 8.267], [2.398, 10.343, 4.944], [6.158, 5.717, 7.15], [6.293, 10.07, 8.926], [5.059, 8.701, 0.469], [7.333, 6.936, 0.68], [9.76, 10.079, 5.518], [5.82, 6.119, 2.496], [6.835, 6.763, 4.843], [6.329, 3.569, 10.221], [5.29, 6.093, 10.12], [0.971, 1.021, 3.08], [1.05, 5.078, 2.657], [10.818, 9.283, 10.076], [2.794, 9.947, 10.523], [8.097, 4.938, 3.604], [9.684, 2.801, 6.144], [10.077, 0.269, 8.351]], "Si": [[5.067, 10.776, 3.088], [0.027, 5.166, 9.27], [0.574, 10.638, 2.282], [7.681, 0.187, 1.624], [6.234, 0.713, 9.336], [3.265, 0.538, 10.221], [5.701, 9.414, 7.487], [10.245, 8.222, 3.501], [9.237, 3.938, 7.177]], "Zr": [[2.298, 1.803, 4.425], [5.89, 1.442, 5.979], [8.399, 3.163, 10.409], [2.678, 5.118, 3.806], [10.023, 0.775, 6.511], [3.942, 6.416, 6.848], [7.912, 10.065, 4.717], [5.197, 7.537, 3.867], [3.164, 5.502, 9.984], [6.533, 4.732, 5.151], [1.548, 8.458, 9.271], [2.658, 0.124, 6.92], [5.819, 3.996, 8.288], [2.379, 8.47, 4.502], [3.265, 8.585, 1.215], [7.952, 2.946, 2.776]]}}, "run_times": ["melt and quench on the learned potential PET-MAD-S 1.6 (with VASP's single points, to correct its pressure), 6 runs (98 to 103 atoms): 6,581 to 9,302 s each on 4 vCPUs (AMD EPYC).", "r²SCAN+rVV10 relaxation in VASP, 6 runs (98 to 103 atoms): 290 to 2,246 s each on 16 vCPUs (AMD EPYC, Intel Xeon).", "r²SCAN response to a field in VASP, 4 runs (98 to 101 atoms): 1,763 to 2,628 s each on 16 vCPUs (AMD EPYC).", "r²SCAN+rVV10 force constants in VASP, 4 runs (98 to 101 atoms): 487 to 1,350 s each on 16 vCPUs (AMD EPYC, Intel Xeon).", "r²SCAN+rVV10 elastic constants in VASP, 6 runs (98 to 103 atoms): 838 to 2,016 s each on 16 vCPUs (AMD EPYC, Intel Xeon).", "HSE06 levels in VASP, 4 runs (98 to 101 atoms): 225 to 416 s each on 16 vCPUs (AMD EPYC).", "r²SCAN optical spectrum in VASP, 4 runs (98 to 101 atoms): 679 to 1,028 s each on 16 vCPUs (AMD EPYC)."]}